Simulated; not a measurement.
{"formula": "RbLa2Br7", "space_group": "Cmmm", "property": "refractive index and optical absorption", "method": {"name": "r²SCAN+rVV10 by independent particles, moved to HSE06's gap, without excitons, local fields, phonons or spin–orbit coupling", "program": "dft", "known_error": "In our tests on 54 crystals with direct gaps over 1.2 eV, it missed the refractive index measured below the gap by 3% on average, while Abbe numbers were about a quarter too high, and absorption near the edge was often only half the measured."}, "notes": ["r²SCAN+rVV10 misplaces the f levels of La, so the transitions from or to them are unreliable.", "The onsets rest on HSE06's gap, which is too narrow in such halides, and leave out excitons, which lower a real edge and so take back part of that error. In our tests on five, that gap lay from 1.5 eV under the measured edge of absorption to 0.3 above it.", "Coordinates of k are in the reciprocal axes of the conventional cell.", "The remaining notes are on the crystal's structure and ground state.", "The gap of a halide in r²SCAN+rVV10 is typically 25 to 35% too narrow, by our tests."], "caution": "Some of these results are doubtful; see the notes after them.", "structure": {"cell": {"a": 9.3, "b": 14.735, "c": 5.805}, "sites": [["Rb", "2a", 0, 0, 0], ["La", "4j", 0, 0.3004, 0.5], ["Br", "2c", 0.5, 0, 0.5], ["Br", "4i", 0, 0.2763, 0], ["Br", "8q", 0.1887, 0.134, 0.5]], "relaxed_in": "r²SCAN+rVV10", "starting_structure": "a calculated one from the Alexandria database"}, "values": {"refractive_index_at_long_wavelengths": 1.79, "electronic_permittivity": 3.2, "refractive_index_at_589_nm": 1.83, "refractive_index_at_589_nm_by_polarisation": {"along a": 1.84, "along b": 1.85, "along c": 1.8}, "birefringence_at_long_wavelengths": 0.042, "birefringence_at_589_nm": 0.048, "abbe_number": 26, "onset_of_direct_absorption_at_1_per_μm_eV": 4.53, "onset_above_band_gap_eV": 0.27, "onset_of_direct_absorption_at_10_per_μm_eV": 5.29, "direct_absorption_at_589_nm_per_μm": 0, "efficiency_of_an_ideal_solar_cell_0.5_μm_thick_by_direct_absorption_percent": 0.0}, "ground_state": {"method": "r²SCAN+rVV10", "program": "dft", "energy_above_hull_meV_per_atom": 97, "magnetic_order": "none"}, "notes_on_the_results": {"notes": ["Every transition is moved up by 0.87 eV, which makes the least direct gap 4.50 eV, as in HSE06. The band gap in HSE06 is 4.26 eV, and without phonons nothing is absorbed between the two.", "The transition across r²SCAN+rVV10's least direct gap, at the zone-boundary point k = (0, 0, 0.5), is weak: its Kane energy 2|p|²/m is 0.09 eV, as a mean over polarisations (0.00 along a, 0.27 along b and 0.00 along c). That is summed over the 2 transitions within about 0.03 eV of the lowest. The first transition at that point whose mean Kane energy is 1 eV or more lies 2.57 eV higher.", "Some polarisation reaches 1 per μm at 4.51 eV, and at 4.77 eV all of them do, a spread of 0.26 eV. By axis, it is first reached at 4.52 eV along a, 4.51 eV along b and 4.77 eV along c.", "Up to 12 eV, the mean ε₂, smoothed by 0.1 eV, has peaks of 0.67 at 4.9 eV, 2.5 at 5.6 eV, 3.5 at 6.4 eV and 5.1 at 7.7 eV.", "Spin–orbit coupling, which is left out, narrows the least direct gap by 0.06 eV, and may move the onsets by as much."]}, "run_times": {"this_property": ["HSE06 single point with band energies (10 atoms, 16 k-points, bands at 1 k-point): 12 s on 16 vCPUs (Intel Xeon).", "r²SCAN+rVV10 single point with independent-particle optics (10 atoms, 54 k-points, 131 bands, k·p interpolation between the k-points): 35 s on 4 vCPUs (AMD EPYC).", "r²SCAN+rVV10 single point with independent-particle optics (10 atoms, 54 k-points, 1 k-point for the optics, 55 empty bands): 16 s on 4 vCPUs (AMD EPYC).", "Together these used 6.6 vCPU-minutes."]}}